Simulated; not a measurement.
{"material": "amorphous SiO₂/largely crystalline HfO₂ with an oxide layer of 75% Ge and 25% Ce", "family": "dipole layers between amorphous silica and largely crystalline hafnia", "design": {"dopant": "Ge", "codopant": "Ce", "share": 25}, "added_cations_1e14_per_cm2": {"Ce": 1.81, "Ge": 5.44}, "method": "Learned potentials made this structure. NEP89 quenched the two films, and PET-MAD relaxed them, and then, with every mass set to 25 u, melted the middle of the stack at 5000 K, held it at 3200 K for 4.5 ps, cooled it to 1400 K in 9 ps and then to 100 K, and relaxed it. r²SCAN at 500 eV (PAW, Γ point, dipole correction) then relaxed it for up to 12 steps, towards 0.12 eV/Å. Atoms tagged 0 stayed where the potentials put them, and those tagged 2 moved as one body. The undoped stacks' and crystalline oxides' values were calculated beforehand in the DFT code, with the same PAW files. A threshold shift is the vacuum step of a blank, which is the same stack with a layer of HfO₂, less this stack's.", "check_against_measurements": "This method missed its check: for six elements, differences between mean shifts were 0.32 V off, where 0.25 was allowed and predicting no change gives 0.44. That supports a large change's direction, and not its size. The other quantities are unchecked. No measured shift was compared for Ce. No measured shift was compared for Ge.", "limits": "There is no silicon channel, gate metal or fixed charge, and the layer was put at the interface by hand. The potentials have no explicit long-range electrostatics. PET-MAD's energies favour large dipoles more than r²SCAN's do, so it probably exaggerates differences between layers. The slab's free faces can set its gap. The melt's height is fixed by an assumed volume for each oxide, which the added thickness mostly repeats.", "note": "This is one small glass. Its step scatters from glass to glass by 0.6 to 1.2 V, depending on the layer, so only the mean of many is a prediction. A state's shares are as the DFT code divides it among the atoms, and another division would give other shares.", "zero_of_the_shifts": "The blank only adds HfO₂ to HfO₂, which should shift nothing, yet its vacuum step lies 0.26 ± 0.05 V from that of the stack with no layer, for an unknown cause. So the zero of these shifts is unsure by about that much, and those from the blank were mostly more negative than the measured ones.", "threshold_shift_of_all_cells_V": {"mean": -0.281, "standard_error": 0.07, "cells": 121, "mean_from_the_stack_with_no_layer": -0.006}, "r2SCAN": {"vacuum_step_hafnia_less_silica_eV": -1.052, "slab_gap_eV": 0.831, "highest_filled_state_shares": {"O": 0.95, "Si": 0.0, "Hf": 0.05, "Ge": 0.0, "Ce": 0.0}, "lowest_empty_state_shares": {"O": 0.03, "Si": 0.0, "Hf": 0.0, "Ge": 0.0, "Ce": 0.97}, "threshold_shift_V": -0.243, "largest_force_left_eV_per_angstrom": 0.216, "dopants": {"Ce": {"effective_coordination_number": 4.36, "oxygen_bond_angstrom": 2.189, "share_of_its_oxygens_on_Si": 0.4, "share_of_its_oxygens_on_Hf": 0.4}, "Ge": {"effective_coordination_number": 4.08, "oxygen_bond_angstrom": 1.766, "share_of_its_oxygens_on_Si": 0.41, "share_of_its_oxygens_on_Hf": 0.36}}, "Si_O_Si_bridges": 41, "oxygens_on_one_Si": 14, "O_O_bonds": 0}, "structure_from_the_learned_potentials": {"cell_angstrom": [10.5, 10.5, 29.0], "elements": "O O Si O O O O Si O O O Si O O O Si O Si Si O O O O O O O Si O Si Si O O O Si O O Si O Si O Si O O O O Si O O Si O Si O O O O Si O O Si O O Si Si O O Si Si O Si Si O O O O Hf O O O O O O O O O Hf Hf O Hf Hf O O Hf O Hf O O O Hf O Hf Hf O O O O O O Hf Hf O O O Hf Hf O O Hf O Hf O O Hf O O O Hf O O O O Hf Hf O Hf O O O Hf O O O O Hf Hf Ge O Ge Ce Ge O O O O O Ce O O Ge Ge O O O O Ge O O O O", "tags": "100010011000011001001011001001101010111110011001111100111000010011110011221211122212221211122112112121212221221112121211222212211112221121112121111111111111111111111111", "positions_angstrom": [[6.41, 8.971, 9.805], [10.329, 9.98, 5.352], [3.38, 1.358, 6.055], [6.757, 5.049, 8.249], [0.882, 9.514, 9.766], [6.169, 8.656, 5.552], [4.841, 9.188, 7.734], [3.615, 9.375, 11.751], [5.575, 6.22, 13.048], [3.032, 5.545, 5.127], [8.821, 7.913, 5.428], [7.364, 7.682, 6.095], [7.902, 3.769, 6.28], [8.317, 7.328, 10.416], [3.614, 1.927, 10.452], [0.332, 0.782, 6.17], [10.494, 8.426, 7.46], [4.347, 2.021, 9.017], [10.331, 9.633, 8.55], [9.469, 2.91, 8.276], [8.757, 1.817, 11.435], [4.723, 3.605, 8.876], [5.354, 5.658, 10.416], [5.524, 0.875, 9.094], [10.488, 4.592, 6.572], [1.016, 7.548, 5.161], [10.225, 3.608, 9.547], [3.54, 8.05, 5.789], [9.413, 3.357, 6.716], [5.106, 7.614, 13.664], [7.594, 3.776, 12.827], [0.295, 0.471, 7.774], [0.668, 0.537, 12.018], [10.304, 8.426, 5.83], [4.87, 8.572, 12.387], [1.853, 0.997, 5.735], [0.76, 9.564, 11.369], [8.297, 7.617, 13.252], [4.678, 1.013, 16.703], [4.838, 3.968, 12.305], [10.377, 1.901, 11.707], [9.912, 2.078, 5.848], [6.963, 6.157, 5.792], [6.781, 3.354, 10.349], [0.787, 4.72, 9.042], [3.625, 4.202, 5.893], [1.872, 6.428, 7.292], [2.076, 8.722, 11.932], [7.77, 8.35, 9.227], [3.147, 6.032, 12.008], [5.938, 4.447, 9.498], [9.859, 8.933, 11.773], [3.558, 1.579, 7.662], [3.666, 2.724, 5.204], [5.525, 1.736, 13.018], [5.172, 9.786, 9.187], [3.437, 0.227, 12.565], [4.324, 0.111, 5.588], [2.386, 6.914, 5.809], [5.187, 4.408, 6.261], [7.48, 7.823, 7.695], [9.152, 7.484, 11.832], [4.714, 9.126, 6.133], [2.556, 3.998, 7.117], [10.377, 6.441, 12.081], [8.052, 3.295, 11.344], [4.66, 5.51, 11.882], [0.54, 2.463, 10.337], [6.7, 4.818, 6.638], [1.29, 4.928, 7.528], [9.152, 4.249, 10.592], [8.823, 9.585, 9.092], [6.387, 5.648, 23.809], [1.137, 8.402, 22.048], [2.71, 3.001, 18.292], [1.129, 5.674, 21.857], [8.463, 8.104, 16.317], [2.832, 1.684, 19.764], [9.84, 6.998, 20.127], [4.641, 8.404, 22.036], [4.639, 0.429, 21.851], [6.387, 0.398, 23.804], [3.601, 7.691, 14.422], [2.884, 5.65, 23.802], [9.89, 9.522, 22.346], [8.135, 1.685, 23.441], [4.595, 3.703, 18.362], [8.136, 6.934, 23.438], [0.957, 0.659, 19.728], [2.841, 4.435, 20.194], [0.914, 1.887, 17.919], [4.637, 1.687, 23.435], [4.636, 3.153, 22.046], [4.866, 0.712, 19.848], [10.472, 2.966, 12.922], [9.887, 8.087, 23.873], [6.444, 1.804, 19.664], [8.016, 0.547, 19.734], [6.385, 8.089, 23.86], [4.592, 5.367, 19.637], [4.637, 6.939, 23.43], [7.671, 7.402, 18.726], [6.385, 2.839, 23.87], [4.4, 0.042, 18.028], [1.133, 3.15, 22.045], [9.884, 5.645, 23.809], [8.143, 8.399, 22.048], [6.641, 7.284, 16.97], [9.882, 4.269, 22.338], [9.883, 2.837, 23.866], [7.94, 3.886, 18.335], [9.964, 4.462, 20.139], [8.249, 5.638, 19.666], [2.883, 4.27, 22.338], [9.691, 1.797, 19.688], [2.89, 8.088, 23.859], [2.812, 8.597, 18.439], [9.89, 0.396, 23.817], [9.972, 3.377, 18.299], [2.81, 9.651, 20.145], [2.884, 2.838, 23.865], [2.89, 9.521, 22.334], [8.142, 0.423, 21.86], [4.638, 5.674, 21.853], [5.674, 5.766, 17.861], [1.135, 1.685, 23.437], [2.891, 0.397, 23.802], [6.027, 1.858, 16.887], [4.676, 8.084, 17.266], [6.33, 9.811, 20.239], [6.291, 3.857, 17.104], [6.387, 4.27, 22.34], [8.133, 3.146, 22.046], [1.134, 6.936, 23.437], [10.062, 6.344, 15.012], [0.917, 9.845, 18.203], [8.134, 5.673, 21.856], [1.113, 5.908, 19.643], [3.353, 1.958, 16.671], [6.432, 4.881, 20.296], [1.132, 0.427, 21.856], [3.232, 6.863, 19.415], [6.393, 9.522, 22.335], [9.631, 8.369, 18.624], [1.406, 3.092, 13.915], [9.898, 9.707, 20.252], [6.02, 3.362, 13.51], [0.872, 0.147, 16.124], [3.953, 1.853, 12.179], [0.019, 9.079, 14.695], [2.685, 2.823, 12.812], [3.909, 9.525, 10.174], [1.089, 7.485, 18.342], [5.794, 3.859, 15.12], [1.562, 6.515, 13.385], [8.535, 10.049, 18.139], [9.709, 3.65, 16.259], [9.214, 7.932, 14.755], [9.267, 5.325, 16.233], [1.21, 1.743, 14.979], [5.929, 8.065, 14.993], [1.676, 4.714, 14.459], [4.74, 10.475, 15.437], [4.172, 8.843, 15.744], [9.634, 5.804, 17.904], [1.286, 4.437, 18.197], [7.509, 5.564, 16.145], [2.537, 9.175, 16.382]]}, "structure_after_r2SCAN": {"cell_angstrom": [10.5, 10.5, 29.0], "elements": "O O Si O O O O Si O O O Si O O O Si O Si Si O O O O O O O Si O Si Si O O O Si O O Si O Si O Si O O O O Si O O Si O Si O O O O Si O O Si O O Si Si O O Si Si O Si Si O O O O Hf O O O O O O O O O Hf Hf O Hf Hf O O Hf O Hf O O O Hf O Hf Hf O O O O O O Hf Hf O O O Hf Hf O O Hf O Hf O O Hf O O O Hf O O O O Hf Hf O Hf O O O Hf O O O O Hf Hf Ge O Ge Ce Ge O O O O O Ce O O Ge Ge O O O O Ge O O O O", "tags": "100010011000011001001011001001101010111110011001111100111000010011110011221211122212221211122112112121212221221112121211222212211112221121112121111111111111111111111111", "positions_angstrom": [[6.4, 8.995, 9.805], [10.329, 9.98, 5.352], [3.38, 1.358, 6.055], [6.757, 5.049, 8.249], [0.842, 9.468, 9.787], [6.169, 8.656, 5.552], [4.841, 9.188, 7.734], [3.547, 9.205, 11.691], [5.423, 5.985, 13.047], [3.032, 5.545, 5.127], [8.821, 7.913, 5.428], [7.364, 7.682, 6.095], [7.902, 3.769, 6.28], [8.282, 7.34, 10.39], [3.467, 1.99, 10.482], [0.332, 0.782, 6.17], [10.494, 8.426, 7.46], [4.266, 2.035, 9.059], [10.331, 9.633, 8.55], [9.469, 2.91, 8.276], [8.846, 1.828, 11.518], [4.723, 3.605, 8.876], [5.324, 5.594, 10.429], [5.404, 0.859, 9.218], [10.488, 4.592, 6.572], [1.016, 7.548, 5.161], [10.259, 3.578, 9.523], [3.54, 8.05, 5.789], [9.413, 3.357, 6.716], [4.946, 7.389, 13.626], [7.564, 3.758, 12.794], [0.295, 0.471, 7.774], [0.701, 0.492, 12.004], [10.304, 8.426, 5.83], [4.748, 8.341, 12.344], [1.853, 0.997, 5.735], [0.715, 9.496, 11.39], [8.148, 7.536, 13.217], [4.226, 0.665, 16.56], [4.769, 3.754, 12.174], [10.482, 1.877, 11.624], [9.912, 2.078, 5.848], [6.963, 6.157, 5.792], [6.85, 3.337, 10.305], [0.813, 4.706, 9.047], [3.625, 4.202, 5.893], [1.872, 6.428, 7.292], [2.001, 8.604, 11.93], [7.753, 8.377, 9.213], [3.005, 5.753, 11.961], [5.956, 4.421, 9.494], [9.798, 8.916, 11.821], [3.558, 1.579, 7.662], [3.666, 2.724, 5.204], [5.648, 1.563, 12.796], [5.122, 9.756, 9.204], [3.45, 0.093, 12.432], [4.324, 0.111, 5.588], [2.386, 6.914, 5.809], [5.187, 4.408, 6.261], [7.48, 7.823, 7.695], [9.052, 7.485, 11.834], [4.714, 9.126, 6.133], [2.556, 3.998, 7.117], [10.261, 6.422, 12.085], [8.097, 3.274, 11.334], [4.548, 5.318, 11.832], [0.551, 2.341, 10.185], [6.7, 4.818, 6.638], [1.29, 4.928, 7.528], [9.225, 4.212, 10.609], [8.811, 9.606, 9.072], [5.967, 5.197, 23.698], [0.717, 7.951, 21.937], [2.28, 2.649, 18.251], [0.709, 5.223, 21.746], [8.233, 7.755, 16.331], [2.406, 1.253, 19.644], [9.419, 6.594, 20.047], [4.221, 7.953, 21.926], [4.219, -0.022, 21.74], [5.967, -0.053, 23.693], [3.405, 7.375, 14.303], [2.464, 5.198, 23.692], [9.47, 9.071, 22.235], [7.715, 1.234, 23.33], [4.12, 3.418, 18.104], [7.716, 6.483, 23.328], [0.495, 0.282, 19.63], [2.463, 3.97, 20.073], [0.493, 1.539, 17.81], [4.217, 1.236, 23.324], [4.216, 2.701, 21.935], [4.396, 0.208, 19.736], [10.88, 3.077, 12.643], [9.467, 7.636, 23.762], [5.928, 1.368, 19.507], [7.541, 0.184, 19.644], [5.965, 7.638, 23.749], [4.185, 4.964, 19.52], [4.217, 6.488, 23.319], [7.296, 7.037, 18.69], [5.965, 2.388, 23.759], [3.989, -0.343, 17.855], [0.713, 2.698, 21.934], [9.464, 5.194, 23.698], [7.723, 7.948, 21.937], [6.326, 6.962, 16.925], [9.462, 3.818, 22.228], [9.463, 2.386, 23.755], [7.519, 3.486, 18.208], [9.527, 4.052, 20.021], [7.81, 5.235, 19.577], [2.463, 3.819, 22.228], [9.247, 1.401, 19.543], [2.47, 7.637, 23.749], [2.39, 8.158, 18.336], [9.47, -0.055, 23.706], [9.54, 3.022, 18.16], [2.486, 9.208, 20.031], [2.464, 2.387, 23.754], [2.47, 9.07, 22.224], [7.722, -0.028, 21.75], [4.218, 5.223, 21.742], [5.382, 5.423, 17.812], [0.715, 1.234, 23.326], [2.471, -0.054, 23.691], [5.532, 1.561, 16.7], [4.327, 7.68, 17.194], [5.901, 9.372, 20.126], [5.906, 3.541, 16.975], [5.967, 3.819, 22.229], [7.713, 2.694, 21.935], [0.714, 6.485, 23.326], [9.818, 6.088, 14.951], [0.586, 9.508, 18.072], [7.714, 5.222, 21.746], [0.654, 5.527, 19.551], [2.822, 1.513, 16.564], [6.007, 4.415, 20.183], [0.712, -0.024, 21.746], [2.794, 6.427, 19.3], [5.973, 9.07, 22.224], [9.202, 7.996, 18.532], [1.484, 2.875, 13.986], [9.518, 9.31, 20.134], [6.002, 3.188, 13.386], [0.785, -0.038, 16.058], [3.98, 1.731, 12.167], [-0.25, 8.927, 14.753], [3.053, 2.415, 13.485], [3.846, 9.356, 10.118], [0.649, 7.116, 18.264], [5.597, 3.598, 14.976], [1.421, 6.221, 13.36], [8.031, 9.645, 18.093], [9.317, 3.364, 16.123], [9.015, 7.718, 14.774], [8.934, 5.052, 16.124], [0.677, 1.611, 14.865], [5.691, 7.849, 14.987], [1.658, 4.521, 14.55], [4.241, 10.138, 15.282], [3.845, 8.48, 15.695], [9.234, 5.414, 17.838], [0.863, 4.066, 18.11], [7.182, 5.309, 16.036], [2.171, 8.686, 16.268]]}, "run_times": ["melt and quench of 2 cells with the learned potential PET-MAD, 64 runs (168 atoms): 2,099 to 6,248 s each on 4 vCPUs (AMD EPYC, Intel Xeon).", "r²SCAN relaxation, 127 runs (168 atoms): 336 to 10,335 s each on 16 vCPUs (AMD EPYC, Intel Xeon).", "HSE06 single point, 4 runs (168 atoms): 605 to 1,280 s each on 16 vCPUs (AMD EPYC, Intel Xeon)."]}